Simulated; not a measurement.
{"formula": "MgSeF6", "space_group": "P2_1/c", "property": "refractive index and optical absorption", "method": {"name": "r²SCAN by independent particles, moved to HSE06's gap, without excitons, local fields, phonons or spin–orbit coupling", "program": "dft", "known_error": "In our tests on 54 crystals with direct gaps over 1.2 eV, it missed the refractive index measured below the gap by 3% on average, while Abbe numbers were about a quarter too high, and absorption near the edge was often only half the measured."}, "notes": ["The onsets rest on HSE06's gap, which is too narrow in such halides, and leave out excitons, which lower a real edge and so take back part of that error. In our tests on five, that gap lay from 1.5 eV under the measured edge of absorption to 0.3 above it.", "Coordinates of k are in the reciprocal axes of the conventional cell.", "The remaining notes are on the crystal's structure and ground state.", "The gap of a halide in r²SCAN is typically 25 to 35% too narrow, by our tests."], "caution": "Some of these results are doubtful; see the notes after them.", "structure": {"cell": {"a": 5.186, "b": 5.427, "c": 9.134, "beta": 124.51}, "sites": [["Mg", "2a", 0, 0, 0], ["Se", "2d", 0.5, 0, 0.5], ["F", "4e", 0.1425, 0.1945, 0.4463], ["F", "4e", 0.2575, 0.7012, 0.4465], ["F", "4e", 0.3622, 0.0225, 0.2536]], "relaxed_in": "r²SCAN", "starting_structure": "a calculated one from the Alexandria database"}, "values": {"refractive_index_at_long_wavelengths": 1.64, "electronic_permittivity": 2.68, "refractive_index_at_589_nm": 1.67, "birefringence_at_long_wavelengths": 0.002, "birefringence_at_589_nm": 0.002, "abbe_number": 32, "onset_of_direct_absorption_at_1_per_μm_eV": 6.03, "onset_above_band_gap_eV": 0.07, "onset_of_direct_absorption_at_10_per_μm_eV": 6.08, "direct_absorption_at_589_nm_per_μm": 0, "efficiency_of_an_ideal_solar_cell_0.5_μm_thick_by_direct_absorption_percent": 0.0}, "ground_state": {"method": "r²SCAN", "program": "dft", "energy_above_hull_meV_per_atom": 129, "magnetic_order": "none"}, "notes_on_the_results": {"notes": ["Every transition is moved up by 1.01 eV, which makes the least direct gap 6.03 eV, as in HSE06. The band gap in HSE06 is 5.97 eV, and without phonons nothing is absorbed between the two.", "The transition across r²SCAN's least direct gap, at the zone-boundary point k = (0, 0.5, 0.5), is allowed: its Kane energy 2|p|²/m is 1.63 eV, as a mean over polarisations. Several states lie at each end, and the Kane energy is summed over those at one end.", "The polarisations' onsets lie close together: their spread, from where one reaches 1 per μm to where all do, is 0.01 eV.", "Up to 13 eV, the mean ε₂, smoothed by 0.1 eV, has peaks of 11 at 6.7 eV, 2.5 at 8.6 eV and 6.2 at 10.3 eV.", "Spin–orbit coupling, which is left out, narrows the band gap by 0.10 eV, and may move the onsets by as much."]}, "run_times": {"this_property": ["HSE06 single point with band energies (16 atoms, 24 k-points, bands at 6 k-points): 11 s on 16 vCPUs (AMD EPYC).", "r²SCAN single point with independent-particle optics (16 atoms, 72 k-points, 115 bands, k·p interpolation between the k-points): 85 s on 4 vCPUs (AMD EPYC).", "r²SCAN single point with independent-particle optics (16 atoms, 72 k-points, 1 k-point for the optics, 30 empty bands): 21 s on 4 vCPUs (AMD EPYC).", "Together these used 10 vCPU-minutes."]}}